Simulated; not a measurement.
{"series": "Sc on Zn in ZnO", "what_changes": "the dopant's concentration, and with it the shape of its ordered array", "about": "These values are gathered from the members' own records, and the series may have further members that aren't given here. A pair of members is compared in the methods that have both. The methods disagree on it if two put it in opposite orders, each by more than any stated margin, and it's otherwise too close to tell if one is within that margin. Signs are counted likewise. A percentage is null where the mean size is within the margin. Agreement between methods doesn't show that they're right.", "quantities": [{"quantity": "free electrons for each dopant, with holes negative", "methods_and_checks": ["Plane-wave PAW calculations in VASP 6.6.1 (our patched build) of ordered supercells with the undoped lattice, on r²SCAN's structures (with rVV10 in a layered host), with no spin–orbit coupling. Our own script unfolds their bands onto the host's."], "members": [{"member": "1.39% of the Zn sites (5.9×10²⁰ cm⁻³)", "r²SCAN": 1.0, "TASK": 1.0, "LAK": 1.0}, {"member": "2.78% of the Zn sites (1.2×10²¹ cm⁻³)", "HSE06": 1.0, "r²SCAN": 1.0, "TASK": 1.0, "LAK": 1.0}, {"member": "6.25% of the Zn sites (2.6×10²¹ cm⁻³)", "HSE06": 1.0, "r²SCAN": 1.0, "TASK": 1.0, "LAK": 1.0}], "agreement": {"margin": 0.15, "all methods": {"on_each_member's_sign": {"agree": 3, "disagree": 0}, "on_each_pair's_order": {"agree": 0, "disagree": 0, "too_close_to_tell": 3}}, "TASK against r²SCAN": {"on_each_member's_sign": {"agree": 3, "disagree": 0}, "on_each_pair's_order": {"agree": 0, "disagree": 0, "too_close_to_tell": 3}, "mean_difference": 0.0, "mean_absolute_difference_as_percent_of_the_mean_size": 0.0, "mean_absolute_difference_in_changes_between_members_as_percent_of_their_mean_size": null}, "LAK against r²SCAN": {"on_each_member's_sign": {"agree": 3, "disagree": 0}, "on_each_pair's_order": {"agree": 0, "disagree": 0, "too_close_to_tell": 3}, "mean_difference": 0.0, "mean_absolute_difference_as_percent_of_the_mean_size": 0.0, "mean_absolute_difference_in_changes_between_members_as_percent_of_their_mean_size": null}, "HSE06 against r²SCAN": {"on_each_member's_sign": {"agree": 2, "disagree": 0}, "on_each_pair's_order": {"agree": 0, "disagree": 0, "too_close_to_tell": 1}, "mean_difference": 0.0, "mean_absolute_difference_as_percent_of_the_mean_size": 0.0, "mean_absolute_difference_in_changes_between_members_as_percent_of_their_mean_size": null}}}, {"quantity": "the change in the gap between the host's band edges, at the undoped lattice, in eV", "methods_and_checks": ["Plane-wave PAW calculations in VASP 6.6.1 (our patched build) of ordered supercells with the undoped lattice, on r²SCAN's structures (with rVV10 in a layered host), with no spin–orbit coupling. Our own script unfolds their bands onto the host's. None of these functionals has the carriers' dynamical screening, which narrows a real doped crystal's gap, and only the hybrid has part of their exchange. The gap's narrowing by carriers missed our check: for Si in β-Ga₂O₃ and Zn in GaAs, HSE06 gave only about 12% of that inferred from measurements, and the meta-GGAs about 5%. For 11 isovalent dopants in tetrahedral hosts and In₂O₃, HSE06's change of gap, with the lattice free, always had the measured sign, and a median error of 0.02 eV, or 18% (15 to 34% in the meta-GGAs). It missed our check on the differences between one host's dopants. The array's shape matters. For 147 dopants in two shapes of cell, scaled to one concentration, r²SCAN's change of gap differed by a median of 0.012 eV (28% of it), and for one in ten by over 0.04 eV, or more than its own size. The edges are the host's own, at Γ and at Γ, and each is the mean of any states that the dopant splits, at one k-point of the cell. Its own states, a split-off one or another valley may lie further into the gap."], "members": [{"member": "1.39% of the Zn sites (5.9×10²⁰ cm⁻³)", "r²SCAN": 0.029, "TASK": 0.012, "LAK": 0.034}, {"member": "2.78% of the Zn sites (1.2×10²¹ cm⁻³)", "HSE06": -0.071, "r²SCAN": 0.043, "TASK": 0.007, "LAK": 0.051}, {"member": "6.25% of the Zn sites (2.6×10²¹ cm⁻³)", "HSE06": -0.184, "r²SCAN": 0.037, "TASK": -0.047, "LAK": 0.051}], "agreement": {"margin": 0.01, "all methods": {"on_each_member's_sign": {"agree": 1, "disagree": 2}, "on_each_pair's_order": {"agree": 0, "disagree": 1, "too_close_to_tell": 2}}, "TASK against r²SCAN": {"on_each_member's_sign": {"agree": 1, "disagree": 1, "too_close_to_tell": 1}, "on_each_pair's_order": {"agree": 0, "disagree": 0, "too_close_to_tell": 3}, "mean_difference": -0.0457, "mean_absolute_difference_as_percent_of_the_mean_size": 125.7, "mean_absolute_difference_in_changes_between_members_as_percent_of_their_mean_size": null}, "LAK against r²SCAN": {"on_each_member's_sign": {"agree": 3, "disagree": 0}, "on_each_pair's_order": {"agree": 1, "disagree": 0, "too_close_to_tell": 2}, "mean_difference": 0.009, "mean_absolute_difference_as_percent_of_the_mean_size": 24.8, "mean_absolute_difference_in_changes_between_members_as_percent_of_their_mean_size": null}, "HSE06 against r²SCAN": {"on_each_member's_sign": {"agree": 0, "disagree": 2}, "on_each_pair's_order": {"agree": 0, "disagree": 0, "too_close_to_tell": 1}, "mean_difference": -0.167, "mean_absolute_difference_as_percent_of_the_mean_size": 418.8, "mean_absolute_difference_in_changes_between_members_as_percent_of_their_mean_size": null}}}, {"quantity": "the change in the gap once the lattice is free, in eV", "methods_and_checks": ["Plane-wave PAW calculations in VASP 6.6.1 (our patched build) of ordered supercells with the undoped lattice, on r²SCAN's structures (with rVV10 in a layered host), with no spin–orbit coupling. Our own script unfolds their bands onto the host's. None of these functionals has the carriers' dynamical screening, which narrows a real doped crystal's gap, and only the hybrid has part of their exchange. The gap's narrowing by carriers missed our check: for Si in β-Ga₂O₃ and Zn in GaAs, HSE06 gave only about 12% of that inferred from measurements, and the meta-GGAs about 5%. For 11 isovalent dopants in tetrahedral hosts and In₂O₃, HSE06's change of gap, with the lattice free, always had the measured sign, and a median error of 0.02 eV, or 18% (15 to 34% in the meta-GGAs). It missed our check on the differences between one host's dopants. The array's shape matters. For 147 dopants in two shapes of cell, scaled to one concentration, r²SCAN's change of gap differed by a median of 0.012 eV (28% of it), and for one in ten by over 0.04 eV, or more than its own size. The edges are the host's own, at Γ and at Γ, and each is the mean of any states that the dopant splits, at one k-point of the cell. Its own states, a split-off one or another valley may lie further into the gap. To that is added the undoped host's change of gap, in r²SCAN, under the strain that would free the doped cell."], "members": [{"member": "1.39% of the Zn sites (5.9×10²⁰ cm⁻³)", "r²SCAN": 0.023, "TASK": 0.006, "LAK": 0.028}, {"member": "2.78% of the Zn sites (1.2×10²¹ cm⁻³)", "HSE06": -0.084, "r²SCAN": 0.031, "TASK": -0.005, "LAK": 0.039}, {"member": "6.25% of the Zn sites (2.6×10²¹ cm⁻³)", "HSE06": -0.21, "r²SCAN": 0.011, "TASK": -0.073, "LAK": 0.025}], "agreement": {"margin": 0.01, "all methods": {"on_each_member's_sign": {"agree": 0, "disagree": 2, "too_close_to_tell": 1}, "on_each_pair's_order": {"agree": 1, "disagree": 1, "too_close_to_tell": 1}}, "TASK against r²SCAN": {"on_each_member's_sign": {"agree": 0, "disagree": 1, "too_close_to_tell": 2}, "on_each_pair's_order": {"agree": 2, "disagree": 0, "too_close_to_tell": 1}, "mean_difference": -0.0457, "mean_absolute_difference_as_percent_of_the_mean_size": 210.8, "mean_absolute_difference_in_changes_between_members_as_percent_of_their_mean_size": 335.0}, "LAK against r²SCAN": {"on_each_member's_sign": {"agree": 3, "disagree": 0}, "on_each_pair's_order": {"agree": 1, "disagree": 0, "too_close_to_tell": 2}, "mean_difference": 0.009, "mean_absolute_difference_as_percent_of_the_mean_size": 41.5, "mean_absolute_difference_in_changes_between_members_as_percent_of_their_mean_size": 45.0}, "HSE06 against r²SCAN": {"on_each_member's_sign": {"agree": 0, "disagree": 2}, "on_each_pair's_order": {"agree": 1, "disagree": 0}, "mean_difference": -0.168, "mean_absolute_difference_as_percent_of_the_mean_size": 800.0, "mean_absolute_difference_in_changes_between_members_as_percent_of_their_mean_size": 530.0}}}, {"quantity": "the Fermi level's depth into the conduction band, in eV", "methods_and_checks": ["Plane-wave PAW calculations in VASP 6.6.1 (our patched build) of ordered supercells with the undoped lattice, on r²SCAN's structures (with rVV10 in a layered host), with no spin–orbit coupling. Our own script unfolds their bands onto the host's. The rise of the absorption edge, or of the Fermi level over the valence edge, missed our check: for 10 donors in oxides and GaN, HSE06's was always above the measured one, by a median of 0.24 eV, or 82%, and the meta-GGAs' by 0.23 to 0.29 eV. It had the right order in 39 of the 41 pairs of one lab's samples that differ by over 0.05 eV. Between two shapes of cell, for 120 donors and acceptors in r²SCAN, the dopant's effect on the Fermi level differed by a median of 0.006 eV (2% of its depth), and for one in ten by over 0.04 eV (9%). Its effect on the mass differed by under 4% of the mass for nine in ten."], "members": [{"member": "1.39% of the Zn sites (5.9×10²⁰ cm⁻³)", "r²SCAN": 0.854, "TASK": 0.778, "LAK": 0.821}, {"member": "2.78% of the Zn sites (1.2×10²¹ cm⁻³)", "HSE06": 1.185, "r²SCAN": 1.186, "TASK": 1.116, "LAK": 1.152}, {"member": "6.25% of the Zn sites (2.6×10²¹ cm⁻³)", "HSE06": 1.788, "r²SCAN": 1.708, "TASK": 1.666, "LAK": 1.674}], "agreement": {"margin": 0.03, "all methods": {"on_each_member's_sign": {"agree": 3, "disagree": 0}, "on_each_pair's_order": {"agree": 3, "disagree": 0}}, "TASK against r²SCAN": {"on_each_member's_sign": {"agree": 3, "disagree": 0}, "on_each_pair's_order": {"agree": 3, "disagree": 0}, "mean_difference": -0.0627, "mean_absolute_difference_as_percent_of_the_mean_size": 5.0, "mean_absolute_difference_in_changes_between_members_as_percent_of_their_mean_size": 4.0}, "LAK against r²SCAN": {"on_each_member's_sign": {"agree": 3, "disagree": 0}, "on_each_pair's_order": {"agree": 3, "disagree": 0}, "mean_difference": -0.0337, "mean_absolute_difference_as_percent_of_the_mean_size": 2.7, "mean_absolute_difference_in_changes_between_members_as_percent_of_their_mean_size": 0.1}, "HSE06 against r²SCAN": {"on_each_member's_sign": {"agree": 2, "disagree": 0}, "on_each_pair's_order": {"agree": 1, "disagree": 0}, "mean_difference": 0.0395, "mean_absolute_difference_as_percent_of_the_mean_size": 2.8, "mean_absolute_difference_in_changes_between_members_as_percent_of_their_mean_size": 15.5}}}, {"quantity": "the electrons' optical mass, in free electron masses", "methods_and_checks": ["Plane-wave PAW calculations in VASP 6.6.1 (our patched build) of ordered supercells with the undoped lattice, on r²SCAN's structures (with rVV10 in a layered host), with no spin–orbit coupling. Our own script unfolds their bands onto the host's. The masses missed our check against measured plasma energies: for 10 pairs of host and dopant, HSE06's median error was 32%, and the meta-GGAs' 19 to 34%. In HSE06, Mo in In₂O₃ got no mass, and counts as a miss. P in Ge was within 1%, Sn in In₂O₃ about 10% too light, C in GaAs 45% too heavy, and Nb in SrTiO₃ 65% too light. Two labs' masses for Al in ZnO themselves differ by a factor of 1.8. Between two shapes of cell, for 120 donors and acceptors in r²SCAN, the dopant's effect on the Fermi level differed by a median of 0.006 eV (2% of its depth), and for one in ten by over 0.04 eV (9%). Its effect on the mass differed by under 4% of the mass for nine in ten."], "members": [{"member": "1.39% of the Zn sites (5.9×10²⁰ cm⁻³)", "r²SCAN": 0.398, "TASK": 0.4, "LAK": 0.401}, {"member": "2.78% of the Zn sites (1.2×10²¹ cm⁻³)", "HSE06": 0.441, "r²SCAN": 0.473, "TASK": 0.463, "LAK": 0.472}, {"member": "6.25% of the Zn sites (2.6×10²¹ cm⁻³)", "HSE06": 0.537, "r²SCAN": 0.59, "TASK": 0.566, "LAK": 0.586}], "agreement": {"margin": 0.04, "all methods": {"on_each_member's_sign": {"agree": 3, "disagree": 0}, "on_each_pair's_order": {"agree": 3, "disagree": 0}}, "TASK against r²SCAN": {"on_each_member's_sign": {"agree": 3, "disagree": 0}, "on_each_pair's_order": {"agree": 3, "disagree": 0}, "mean_difference": -0.0107, "mean_absolute_difference_as_percent_of_the_mean_size": 2.5, "mean_absolute_difference_in_changes_between_members_as_percent_of_their_mean_size": 13.5}, "LAK against r²SCAN": {"on_each_member's_sign": {"agree": 3, "disagree": 0}, "on_each_pair's_order": {"agree": 3, "disagree": 0}, "mean_difference": -0.000667, "mean_absolute_difference_as_percent_of_the_mean_size": 0.5, "mean_absolute_difference_in_changes_between_members_as_percent_of_their_mean_size": 3.6}, "HSE06 against r²SCAN": {"on_each_member's_sign": {"agree": 2, "disagree": 0}, "on_each_pair's_order": {"agree": 1, "disagree": 0}, "mean_difference": -0.0425, "mean_absolute_difference_as_percent_of_the_mean_size": 8.0, "mean_absolute_difference_in_changes_between_members_as_percent_of_their_mean_size": 17.9}}}, {"quantity": "the electrons' optical mass over that of the undoped host's rigid bands with as many, less one, in %", "methods_and_checks": ["Plane-wave PAW calculations in VASP 6.6.1 (our patched build) of ordered supercells with the undoped lattice, on r²SCAN's structures (with rVV10 in a layered host), with no spin–orbit coupling. Our own script unfolds their bands onto the host's. Between two shapes of cell, for 120 donors and acceptors in r²SCAN, the dopant's effect on the Fermi level differed by a median of 0.006 eV (2% of its depth), and for one in ten by over 0.04 eV (9%). Its effect on the mass differed by under 4% of the mass for nine in ten."], "members": [{"member": "1.39% of the Zn sites (5.9×10²⁰ cm⁻³)", "r²SCAN": 1.0, "TASK": 1.0, "LAK": 1.0}, {"member": "2.78% of the Zn sites (1.2×10²¹ cm⁻³)", "HSE06": -1.0, "r²SCAN": 1.0, "TASK": 1.0, "LAK": 1.0}, {"member": "6.25% of the Zn sites (2.6×10²¹ cm⁻³)", "HSE06": -2.0, "r²SCAN": 1.0, "TASK": 1.0, "LAK": 1.0}], "agreement": {"margin": 8.0, "all methods": {"on_each_member's_sign": {"agree": 0, "disagree": 0, "too_close_to_tell": 3}, "on_each_pair's_order": {"agree": 0, "disagree": 0, "too_close_to_tell": 3}}, "TASK against r²SCAN": {"on_each_member's_sign": {"agree": 0, "disagree": 0, "too_close_to_tell": 3}, "on_each_pair's_order": {"agree": 0, "disagree": 0, "too_close_to_tell": 3}, "mean_difference": 0.0, "mean_absolute_difference_as_percent_of_the_mean_size": null, "mean_absolute_difference_in_changes_between_members_as_percent_of_their_mean_size": null}, "LAK against r²SCAN": {"on_each_member's_sign": {"agree": 0, "disagree": 0, "too_close_to_tell": 3}, "on_each_pair's_order": {"agree": 0, "disagree": 0, "too_close_to_tell": 3}, "mean_difference": 0.0, "mean_absolute_difference_as_percent_of_the_mean_size": null, "mean_absolute_difference_in_changes_between_members_as_percent_of_their_mean_size": null}, "HSE06 against r²SCAN": {"on_each_member's_sign": {"agree": 0, "disagree": 0, "too_close_to_tell": 2}, "on_each_pair's_order": {"agree": 0, "disagree": 0, "too_close_to_tell": 1}, "mean_difference": -2.5, "mean_absolute_difference_as_percent_of_the_mean_size": null, "mean_absolute_difference_in_changes_between_members_as_percent_of_their_mean_size": null}}}, {"quantity": "the rise of the vertical absorption edge with electrons, at the undoped lattice, in eV", "methods_and_checks": ["Plane-wave PAW calculations in VASP 6.6.1 (our patched build) of ordered supercells with the undoped lattice, on r²SCAN's structures (with rVV10 in a layered host), with no spin–orbit coupling. Our own script unfolds their bands onto the host's. None of these functionals has the carriers' dynamical screening, which narrows a real doped crystal's gap, and only the hybrid has part of their exchange. The rise of the absorption edge, or of the Fermi level over the valence edge, missed our check: for 10 donors in oxides and GaN, HSE06's was always above the measured one, by a median of 0.24 eV, or 82%, and the meta-GGAs' by 0.23 to 0.29 eV. It had the right order in 39 of the 41 pairs of one lab's samples that differ by over 0.05 eV."], "members": [{"member": "1.39% of the Zn sites (5.9×10²⁰ cm⁻³)", "r²SCAN": 0.97, "TASK": 0.879, "LAK": 0.94}, {"member": "2.78% of the Zn sites (1.2×10²¹ cm⁻³)", "HSE06": 1.255, "r²SCAN": 1.364, "TASK": 1.262, "LAK": 1.337}, {"member": "6.25% of the Zn sites (2.6×10²¹ cm⁻³)", "HSE06": 1.839, "r²SCAN": 1.969, "TASK": 1.85, "LAK": 1.95}], "agreement": {"margin": 0.03, "all methods": {"on_each_member's_sign": {"agree": 3, "disagree": 0}, "on_each_pair's_order": {"agree": 3, "disagree": 0}}, "TASK against r²SCAN": {"on_each_member's_sign": {"agree": 3, "disagree": 0}, "on_each_pair's_order": {"agree": 3, "disagree": 0}, "mean_difference": -0.104, "mean_absolute_difference_as_percent_of_the_mean_size": 7.3, "mean_absolute_difference_in_changes_between_members_as_percent_of_their_mean_size": 2.8}, "LAK against r²SCAN": {"on_each_member's_sign": {"agree": 3, "disagree": 0}, "on_each_pair's_order": {"agree": 3, "disagree": 0}, "mean_difference": -0.0253, "mean_absolute_difference_as_percent_of_the_mean_size": 1.8, "mean_absolute_difference_in_changes_between_members_as_percent_of_their_mean_size": 1.1}, "HSE06 against r²SCAN": {"on_each_member's_sign": {"agree": 2, "disagree": 0}, "on_each_pair's_order": {"agree": 1, "disagree": 0}, "mean_difference": -0.12, "mean_absolute_difference_as_percent_of_the_mean_size": 7.2, "mean_absolute_difference_in_changes_between_members_as_percent_of_their_mean_size": 3.5}}}, {"quantity": "the lattice's mean linear strain over the dopants' density, in Å³", "methods_and_checks": ["r²SCAN in VASP 6.6.1 (our patched build): the stress of an ordered supercell, relaxed at the undoped lattice, over the host's stiffness. Against measured lattices, for 17 dopants in Si, Ge, diamond, GaAs, GaSb and two oxides, the median error in the strain over the dopants' density was 0.25 Å³, or 9%, with every sign right, which passed our check. In those oxides, Nb's in SrTiO₃ was 1% too large, and Sn's in In₂O₃ 37% too small. It has no layered host."], "members": [{"member": "1.39% of the Zn sites (5.9×10²⁰ cm⁻³)", "r²SCAN": 2.5}, {"member": "2.78% of the Zn sites (1.2×10²¹ cm⁻³)", "r²SCAN": 2.57}, {"member": "6.25% of the Zn sites (2.6×10²¹ cm⁻³)", "r²SCAN": 2.64}]}]}